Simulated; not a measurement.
{"material": "amorphous Al₂Hf₂O₇ on GaSb", "family": "amorphous insulators on silicon, germanium and other cubic channels", "design": {"channel": "GaSb", "host": "Hf", "guest": "Al", "share": 0.5, "nitrogen": 0}, "what": "one periodic stack of amorphous Al₂Hf₂O₇ and GaSb(001), with two interfaces", "formula": "Al30Ga48Hf30O117Sb40", "method": "A stack is periodic, with two abrupt interfaces on GaSb(001), and has no native oxide, interlayer, hydrogen or fixed charge. Both of the channel's faces end in Ga. The insulator has just enough extra anions to take the electrons of the faces' cut bonds. The insulator was melted and quenched between the faces by the learned potential PET-MAD, with every mass set to 25 u, under restraints that keep the channel whole, its back bonds free of anions, the anions apart and the film unpolarised. Then r²SCAN relaxed it for up to about eight steps at one k-point, with the channel's inner planes held, and lined up the two sides by the potentials at their atoms. The insulator's edges are medians over 6 cells of the glass alone, which PET-MAD quenched and r²SCAN relaxed. They are from PBE0 with 1/ε∞ of exact exchange, in one snapshot of PET-MAD's zero-point and 300 K vibrations. The channel's edges are HSE06's at r²SCAN's lattice, with the valence edge raised as spin–orbit coupling raises r²SCAN's. The code is our DFT code, but for the channel's lattice and spin–orbit shift and the glass's ε∞, which are VASP's.", "check_against_measurements": {"summary": "This method failed its check, against internal photoemission from one group on 12 channels and photoemission from seven groups on silicon. Between channels, a change in the insulator's conduction edge over the channel's valence edge was 0.68 eV off (root mean square), where 0.5 was allowed and predicting no change gives 0.70. A change of insulator was 0.69 eV off for electrons, against 0.64, and 0.87 for holes, against 0.92. Without silica, both were about twice as far off as predicting no change. Against internal photoemission, the conduction edges of insulators other than silica lay 0.5 eV too low on silicon, on average, and 0.5 eV too high on germanium. Barriers for holes were 0.7 eV too high on average, and Al₂O₃'s and HfO₂'s on silicon 0.9 to 2.3 eV too high. Nine of the alloy channels weren't compared, SiGe among them. The channel's gap, which the barrier for electrons subtracts, is unchecked, as are the density, the permittivity and the bonds.", "properties": {}}, "caveats": ["The potential feels no long-range field, and it sets where the ions near the interface end up, and so the interface's dipole. Melting eight pairs again in r²SCAN moved their mean barriers by up to 0.7 eV, and the standard errors leave that out.", "A stack has a gap if r²SCAN gives it over 0.3 eV at its one k-point. The others are averaged in, and the mean is unsound if they are the majority.", "By our own rule, a cell is partly crystallised if its cations' strongest Bragg peak is over half a perfect crystal's. Glassy ones have 0.15 to 0.4 of it, and some lie between.", "The hybrid's gaps of these glasses can miss those of real films by about 2 eV either way. Silica's is 9.9 eV against a measured 8.9 (Afanas'ev and Stesmans, 2000)."], "against_photoemission": "This very pair wasn't compared. In the check's Al₂O₃ on GaSb, the insulator's conduction edge over the channel's valence edge is within 0.1 eV of one group's measured value, and the barrier for holes is 1.14 eV above what follows from that group's gap of the insulator. This design may miss by another amount.", "this_stack": {"electron_barrier_ev": 2.317, "hole_barrier_ev": 3.809, "r2scan_gap_at_one_k_point_ev": 1.188}, "mean_of_all_stacks": {"electron_barrier_ev": 2.599, "hole_barrier_ev": 3.527, "percent_with_a_gap": 90.0}, "partly_crystallised": false, "strongest_bragg_peak_of_the_cations": 0.174, "mean_atom_of_the_channel_faces": {"bonds_to_insulator_anions": 2.062, "bonds_to_insulator_cations": 0.125, "bonds_along_the_face": 0.0, "share_with_under_four_bonds": 0.0}, "largest_force_left_ev_angstrom": 0.076, "quench_ps": 13.8, "structure_from_learned_potential": {"lattice_angstrom": [[12.272, 0.0, 0.0], [0.0, 12.272, 0.0], [0.0, 0.0, 32.016]], "sites_fractional": [["Ga", 0.0307, 0.0079, 0.4881], ["Ga", 0.3073, 0.292, 0.4676], ["Ga", 0.9675, 0.4946, 0.4807], ["Ga", 0.3195, 0.7827, 0.4789], ["Ga", 0.4959, 0.0062, 0.4733], ["Ga", 0.7764, 0.2663, 0.4819], ["Ga", 0.5015, 0.5144, 0.4773], ["Ga", 0.7162, 0.7186, 0.482], ["Sb", 0.1274, 0.3853, 0.4358], ["Sb", 0.3799, 0.1287, 0.4238], ["Sb", 0.1421, 0.8733, 0.4384], ["Sb", 0.383, 0.6302, 0.426], ["Sb", 0.6347, 0.3772, 0.4342], ["Sb", 0.8878, 0.1208, 0.4366], ["Sb", 0.63, 0.8747, 0.4325], ["Sb", 0.8689, 0.6332, 0.4317], ["Ga", 0.0045, 0.2512, 0.386], ["Ga", 0.2471, 0.9988, 0.3832], ["Ga", 0.0064, 0.7566, 0.3861], ["Ga", 0.2478, 0.5029, 0.3832], ["Ga", 0.5109, 0.2584, 0.3829], ["Ga", 0.7556, 0.0024, 0.3855], ["Ga", 0.5087, 0.757, 0.3815], ["Ga", 0.752, 0.4992, 0.3837], ["Sb", 0.125, 0.125, 0.3354], ["Sb", 0.375, 0.375, 0.3354], ["Sb", 0.125, 0.625, 0.3354], ["Sb", 0.375, 0.875, 0.3354], ["Sb", 0.625, 0.125, 0.3354], ["Sb", 0.875, 0.375, 0.3354], ["Sb", 0.625, 0.625, 0.3354], ["Sb", 0.875, 0.875, 0.3354], ["Ga", 0.0, 0.0, 0.2875], ["Ga", 0.25, 0.25, 0.2875], ["Ga", 0.0, 0.5, 0.2875], ["Ga", 0.25, 0.75, 0.2875], ["Ga", 0.5, 0.0, 0.2875], ["Ga", 0.75, 0.25, 0.2875], ["Ga", 0.5, 0.5, 0.2875], ["Ga", 0.75, 0.75, 0.2875], ["Sb", 0.125, 0.375, 0.2396], ["Sb", 0.375, 0.125, 0.2396], ["Sb", 0.125, 0.875, 0.2396], ["Sb", 0.375, 0.625, 0.2396], ["Sb", 0.625, 0.375, 0.2396], ["Sb", 0.875, 0.125, 0.2396], ["Sb", 0.625, 0.875, 0.2396], ["Sb", 0.875, 0.625, 0.2396], ["Ga", 0.0, 0.25, 0.1917], ["Ga", 0.25, 0.0, 0.1917], ["Ga", 0.0, 0.75, 0.1917], ["Ga", 0.25, 0.5, 0.1917], ["Ga", 0.5, 0.25, 0.1917], ["Ga", 0.75, 0.0, 0.1917], ["Ga", 0.5, 0.75, 0.1917], ["Ga", 0.75, 0.5, 0.1917], ["Sb", 0.125, 0.125, 0.1437], ["Sb", 0.375, 0.375, 0.1437], ["Sb", 0.125, 0.625, 0.1437], ["Sb", 0.375, 0.875, 0.1437], ["Sb", 0.625, 0.125, 0.1437], ["Sb", 0.875, 0.375, 0.1437], ["Sb", 0.625, 0.625, 0.1437], ["Sb", 0.875, 0.875, 0.1437], ["Ga", 0.9969, 0.9981, 0.095], ["Ga", 0.2502, 0.2531, 0.0961], ["Ga", 0.9936, 0.5088, 0.0967], ["Ga", 0.2505, 0.7552, 0.0931], ["Ga", 0.4895, 0.0051, 0.0956], ["Ga", 0.7441, 0.2562, 0.0971], ["Ga", 0.4965, 0.5048, 0.0929], ["Ga", 0.754, 0.7488, 0.0954], ["Sb", 0.1281, 0.3908, 0.0529], ["Sb", 0.3611, 0.1283, 0.0447], ["Sb", 0.1277, 0.8876, 0.044], ["Sb", 0.3813, 0.638, 0.0428], ["Sb", 0.6225, 0.3732, 0.0449], ["Sb", 0.8734, 0.1376, 0.0511], ["Sb", 0.6228, 0.8781, 0.0539], ["Sb", 0.8835, 0.6321, 0.0432], ["Ga", 0.9998, 0.2709, 0.0078], ["Ga", 0.1857, 0.0685, 0.9956], ["Ga", 0.042, 0.7348, 0.9946], ["Ga", 0.2331, 0.5223, 0.0016], ["Ga", 0.5076, 0.23, 0.9981], ["Ga", 0.7134, 0.0404, 0.013], ["Ga", 0.5227, 0.761, 0.9959], ["Ga", 0.7794, 0.4742, 0.002], ["O", 0.4735, 0.9446, 0.8149], ["Hf", 0.3953, 0.4286, 0.9053], ["Al", 0.3588, 0.6602, 0.6542], ["O", 0.7608, 0.1941, 0.5317], ["Al", 0.5057, 0.2873, 0.6319], ["O", 0.9663, 0.8071, 0.95], ["O", 0.6113, 0.7333, 0.7917], ["Al", 0.6093, 0.9029, 0.6077], ["Hf", 0.2941, 0.4153, 0.6993], ["O", 0.6408, 0.6681, 0.8742], ["O", 0.995, 0.477, 0.7982], ["Hf", 0.9659, 0.6662, 0.7662], ["Hf", 0.8505, 0.8635, 0.564], ["Hf", 0.54, 0.6546, 0.5611], ["O", 0.53, 0.8127, 0.5717], ["O", 0.2962, 0.1383, 0.6574], ["O", 0.604, 0.6285, 0.5017], ["O", 0.0159, 0.234, 0.7517], ["O", 0.0884, 0.782, 0.7765], ["Al", 0.6494, 0.8547, 0.6917], ["Hf", 0.9783, 0.7111, 0.8972], ["O", 0.1459, 0.6286, 0.9719], ["O", 0.1576, 0.1882, 0.5896], ["O", 0.1489, 0.2851, 0.8114], ["O", 0.6642, 0.0727, 0.7955], ["O", 0.4908, 0.649, 0.6777], ["Al", 0.8668, 0.9429, 0.7414], ["Al", 0.2014, 0.5781, 0.9192], ["Hf", 0.405, 0.1805, 0.7066], ["O", 0.6343, 0.5868, 0.6033], ["Hf", 0.6628, 0.2275, 0.7686], ["O", 0.2328, 0.9375, 0.855], ["O", 0.8286, 0.7776, 0.8896], ["O", 0.8327, 0.149, 0.6486], ["O", 0.8995, 0.5661, 0.7171], ["Al", 0.2504, 0.9884, 0.7508], ["O", 0.6476, 0.9761, 0.6582], ["Hf", 0.7372, 0.5337, 0.731], ["O", 0.4428, 0.5314, 0.5349], ["Hf", 0.1517, 0.3024, 0.8726], ["O", 0.2016, 0.9227, 0.7054], ["O", 0.2542, 0.7589, 0.6628], ["O", 0.1803, 0.6049, 0.5757], ["Hf", 0.9065, 0.1762, 0.8913], ["O", 0.5975, 0.109, 0.9824], ["O", 0.9215, 0.2394, 0.8308], ["Hf", 0.4094, 0.3604, 0.5528], ["O", 0.1444, 0.6922, 0.892], ["O", 0.3814, 0.0458, 0.7435], ["Al", 0.6273, 0.6479, 0.6563], ["Al", 0.1777, 0.2145, 0.6434], ["O", 0.6631, 0.1539, 0.6002], ["O", 0.3368, 0.5855, 0.8958], ["O", 0.3512, 0.9396, 0.6264], ["O", 0.105, 0.9316, 0.6238], ["Hf", 0.6661, 0.1384, 0.6686], ["O", 0.7807, 0.7497, 0.5318], ["O", 0.1411, 0.4671, 0.8756], ["O", 0.3276, 0.7566, 0.8452], ["Hf", 0.9225, 0.2151, 0.6988], ["Hf", 0.3741, 0.8894, 0.5624], ["O", 0.9704, 0.531, 0.5429], ["Al", 0.6359, 0.5906, 0.9252], ["O", 0.8222, 0.0414, 0.8692], ["Hf", 0.8477, 0.9261, 0.9196], ["O", 0.2887, 0.2585, 0.5233], ["O", 0.5143, 0.0076, 0.5873], ["O", 0.7962, 0.6313, 0.781], ["O", 0.2744, 0.8682, 0.7797], ["O", 0.6955, 0.5205, 0.6696], ["O", 0.4979, 0.1447, 0.6538], ["O", 0.7678, 0.3873, 0.7585], ["O", 0.0965, 0.182, 0.9814], ["O", 0.5523, 0.4791, 0.9104], ["O", 0.6653, 0.9084, 0.8936], ["O", 0.4564, 0.6131, 0.8073], ["O", 0.932, 0.3643, 0.6814], ["Hf", 0.5015, 0.6845, 0.7428], ["O", 0.8743, 0.8932, 0.6239], ["Hf", 0.5711, 0.9841, 0.9364], ["Al", 0.0399, 0.6144, 0.5804], ["Hf", 0.8621, 0.384, 0.8104], ["O", 0.3427, 0.6881, 0.7351], ["O", 0.3968, 0.9076, 0.4974], ["Al", 0.6642, 0.4387, 0.6221], ["Al", 0.8876, 0.4173, 0.5536], ["O", 0.7535, 0.8599, 0.8169], ["O", 0.5136, 0.2915, 0.7662], ["Hf", 0.9644, 0.0155, 0.6416], ["O", 0.4659, 0.0718, 0.9063], ["Al", 0.7035, 0.7974, 0.8636], ["O", 0.7668, 0.1879, 0.7215], ["Al", 0.4294, 0.2049, 0.905], ["Hf", 0.8892, 0.4259, 0.9217], ["O", 0.4258, 0.374, 0.4875], ["O", 0.1352, 0.4217, 0.7273], ["O", 0.7846, 0.2764, 0.9085], ["Hf", 0.159, 0.7788, 0.8346], ["Al", 0.3989, 0.0855, 0.6131], ["O", 0.079, 0.1319, 0.8641], ["Al", 0.7416, 0.7704, 0.7684], ["O", 0.4151, 0.2301, 0.5921], ["Hf", 0.4704, 0.4364, 0.7908], ["O", 0.1035, 0.1192, 0.5192], ["O", 0.4848, 0.8734, 0.9613], ["O", 0.9681, 0.5631, 0.9198], ["O", 0.8946, 0.0247, 0.7873], ["O", 0.3262, 0.0508, 0.5615], ["Al", 0.2323, 0.8994, 0.6517], ["O", 0.5706, 0.0913, 0.5082], ["O", 0.7107, 0.9522, 0.5682], ["O", 0.7485, 0.5047, 0.9435], ["Al", 0.0336, 0.1799, 0.5629], ["Hf", 0.2046, 0.7593, 0.7291], ["O", 0.2662, 0.2588, 0.7292], ["Al", 0.0898, 0.5415, 0.8322], ["O", 0.8978, 0.3759, 0.9829], ["O", 0.6073, 0.6706, 0.9665], ["O", 0.9897, 0.9233, 0.5361], ["Al", 0.3175, 0.5982, 0.5595], ["O", 0.2997, 0.2694, 0.8927], ["Hf", 0.539, 0.9838, 0.7623], ["Hf", 0.8094, 0.2201, 0.5899], ["Hf", 0.6557, 0.3627, 0.8742], ["Al", 0.5955, 0.6173, 0.8249], ["Hf", 0.0255, 0.4956, 0.6891], ["Al", 0.234, 0.144, 0.5455], ["O", 0.9297, 0.0167, 0.7028], ["O", 0.9595, 0.299, 0.5663], ["O", 0.5136, 0.2887, 0.8735], ["Hf", 0.1213, 0.9921, 0.8961], ["Hf", 0.0275, 0.1274, 0.8007], ["O", 0.3722, 0.4461, 0.8419], ["O", 0.9643, 0.0435, 0.9251], ["O", 0.6794, 0.7076, 0.7137], ["O", 0.5784, 0.534, 0.7505], ["Al", 0.3379, 0.6097, 0.8402], ["O", 0.5688, 0.1233, 0.7253], ["O", 0.9343, 0.0965, 0.5846], ["O", 0.0362, 0.8663, 0.8704], ["O", 0.8578, 0.3945, 0.4997], ["O", 0.6448, 0.7866, 0.6413], ["O", 0.2078, 0.0031, 0.9454], ["O", 0.1846, 0.3587, 0.6472], ["O", 0.5247, 0.8529, 0.7241], ["O", 0.4, 0.6492, 0.6013], ["O", 0.0535, 0.1611, 0.6632], ["O", 0.2169, 0.8549, 0.5566], ["O", 0.0873, 0.6418, 0.719], ["Al", 0.3511, 0.888, 0.8278], ["O", 0.6441, 0.3069, 0.6535], ["O", 0.781, 0.3934, 0.5901], ["O", 0.4474, 0.288, 0.9503], ["Al", 0.1949, 0.4841, 0.6163], ["O", 0.538, 0.3944, 0.595], ["O", 0.2925, 0.4481, 0.5771], ["Al", 0.6249, 0.0716, 0.5568], ["O", 0.0505, 0.5307, 0.6273], ["O", 0.2059, 0.6116, 0.815], ["O", 0.7142, 0.2808, 0.8246], ["O", 0.0063, 0.3076, 0.9066], ["Al", 0.1478, 0.3011, 0.7569], ["O", 0.422, 0.3329, 0.6757], ["O", 0.3553, 0.7181, 0.5293], ["O", 0.2752, 0.5416, 0.6588], ["O", 0.0033, 0.6631, 0.8333], ["O", 0.9969, 0.7487, 0.5791], ["Al", 0.0874, 0.8605, 0.5738], ["O", 0.721, 0.9139, 0.7368], ["O", 0.747, 0.9714, 0.9626], ["O", 0.8168, 0.4509, 0.8631], ["O", 0.6116, 0.4745, 0.8289], ["O", 0.8842, 0.8018, 0.7497], ["O", 0.3594, 0.4704, 0.7494], ["Al", 0.7733, 0.0029, 0.8199], ["O", 0.2646, 0.4632, 0.9486], ["O", 0.1537, 0.0663, 0.7754]]}, "structure_after_r2scan": {"lattice_angstrom": [[12.272, 0.0, 0.0], [0.0, 12.272, 0.0], [0.0, 0.0, 32.016]], "sites_fractional": [["Ga", 0.0235, 0.9974, 0.4868], ["Ga", 0.2981, 0.2833, 0.467], ["Ga", 0.9609, 0.4858, 0.4804], ["Ga", 0.3123, 0.773, 0.4782], ["Ga", 0.4884, 0.9986, 0.4731], ["Ga", 0.7734, 0.2567, 0.4802], ["Ga", 0.4948, 0.5028, 0.4764], ["Ga", 0.7105, 0.7079, 0.4826], ["Sb", 0.1232, 0.3826, 0.436], ["Sb", 0.3769, 0.1242, 0.4233], ["Sb", 0.1396, 0.8685, 0.4377], ["Sb", 0.3815, 0.625, 0.4256], ["Sb", 0.6323, 0.3717, 0.4341], ["Sb", 0.8866, 0.1148, 0.4357], ["Sb", 0.6273, 0.8693, 0.4341], ["Sb", 0.8656, 0.6283, 0.4324], ["Ga", 0.0028, 0.2488, 0.3857], ["Ga", 0.2444, 0.9959, 0.3825], ["Ga", 0.0035, 0.7533, 0.386], ["Ga", 0.2451, 0.5007, 0.3831], ["Ga", 0.508, 0.2553, 0.3825], ["Ga", 0.7516, 0.9975, 0.3856], ["Ga", 0.5071, 0.7547, 0.3817], ["Ga", 0.749, 0.4962, 0.3835], ["Sb", 0.125, 0.125, 0.3354], ["Sb", 0.375, 0.375, 0.3354], ["Sb", 0.125, 0.625, 0.3354], ["Sb", 0.375, 0.875, 0.3354], ["Sb", 0.625, 0.125, 0.3354], ["Sb", 0.875, 0.375, 0.3354], ["Sb", 0.625, 0.625, 0.3354], ["Sb", 0.875, 0.875, 0.3354], ["Ga", 0.0, 0.0, 0.2875], ["Ga", 0.25, 0.25, 0.2875], ["Ga", 0.0, 0.5, 0.2875], ["Ga", 0.25, 0.75, 0.2875], ["Ga", 0.5, 0.0, 0.2875], ["Ga", 0.75, 0.25, 0.2875], ["Ga", 0.5, 0.5, 0.2875], ["Ga", 0.75, 0.75, 0.2875], ["Sb", 0.125, 0.375, 0.2396], ["Sb", 0.375, 0.125, 0.2396], ["Sb", 0.125, 0.875, 0.2396], ["Sb", 0.375, 0.625, 0.2396], ["Sb", 0.625, 0.375, 0.2396], ["Sb", 0.875, 0.125, 0.2396], ["Sb", 0.625, 0.875, 0.2396], ["Sb", 0.875, 0.625, 0.2396], ["Ga", 0.0, 0.25, 0.1917], ["Ga", 0.25, 0.0, 0.1917], ["Ga", 0.0, 0.75, 0.1917], ["Ga", 0.25, 0.5, 0.1917], ["Ga", 0.5, 0.25, 0.1917], ["Ga", 0.75, 0.0, 0.1917], ["Ga", 0.5, 0.75, 0.1917], ["Ga", 0.75, 0.5, 0.1917], ["Sb", 0.125, 0.125, 0.1437], ["Sb", 0.375, 0.375, 0.1437], ["Sb", 0.125, 0.625, 0.1437], ["Sb", 0.375, 0.875, 0.1437], ["Sb", 0.625, 0.125, 0.1437], ["Sb", 0.875, 0.375, 0.1437], ["Sb", 0.625, 0.625, 0.1437], ["Sb", 0.875, 0.875, 0.1437], ["Ga", 0.9969, 0.9964, 0.0947], ["Ga", 0.2515, 0.251, 0.0957], ["Ga", 0.9941, 0.5077, 0.0967], ["Ga", 0.2501, 0.7547, 0.0932], ["Ga", 0.4891, 0.0037, 0.0954], ["Ga", 0.7434, 0.2557, 0.0969], ["Ga", 0.4966, 0.5035, 0.0929], ["Ga", 0.7554, 0.7474, 0.0955], ["Sb", 0.1244, 0.3849, 0.0527], ["Sb", 0.3568, 0.1214, 0.0437], ["Sb", 0.1241, 0.882, 0.0431], ["Sb", 0.3775, 0.6337, 0.0429], ["Sb", 0.6182, 0.3682, 0.044], ["Sb", 0.8689, 0.1322, 0.0508], ["Sb", 0.6199, 0.8719, 0.0539], ["Sb", 0.8807, 0.6263, 0.0424], ["Ga", 0.9967, 0.2634, 0.0081], ["Ga", 0.1802, 0.0588, 0.9947], ["Ga", 0.0374, 0.7271, 0.9941], ["Ga", 0.2288, 0.5165, 0.0022], ["Ga", 0.5034, 0.2225, 0.9976], ["Ga", 0.7097, 0.033, 0.0127], ["Ga", 0.5188, 0.7527, 0.9962], ["Ga", 0.776, 0.4669, 0.0021], ["O", 0.4654, 0.9287, 0.813], ["Hf", 0.3875, 0.4177, 0.9051], ["Al", 0.3503, 0.6465, 0.653], ["O", 0.7558, 0.185, 0.5301], ["Al", 0.4966, 0.2728, 0.631], ["O", 0.9605, 0.795, 0.9491], ["O", 0.6029, 0.7177, 0.7904], ["Al", 0.6004, 0.8888, 0.607], ["Hf", 0.2859, 0.4016, 0.6987], ["O", 0.6324, 0.6559, 0.874], ["O", 0.9857, 0.4617, 0.7982], ["Hf", 0.9571, 0.6514, 0.7655], ["Hf", 0.8409, 0.8496, 0.563], ["Hf", 0.5344, 0.6431, 0.5595], ["O", 0.5214, 0.8, 0.5711], ["O", 0.2858, 0.1242, 0.6558], ["O", 0.5964, 0.6168, 0.5002], ["O", 0.0062, 0.2189, 0.7503], ["O", 0.0793, 0.7671, 0.7758], ["Al", 0.6399, 0.8399, 0.6909], ["Hf", 0.9699, 0.6966, 0.8965], ["O", 0.1421, 0.6216, 0.972], ["O", 0.1484, 0.1776, 0.5882], ["O", 0.1392, 0.2704, 0.8099], ["O", 0.6553, 0.0586, 0.7946], ["O", 0.4816, 0.6334, 0.6771], ["Al", 0.8576, 0.9284, 0.74], ["Al", 0.1962, 0.5687, 0.9197], ["Hf", 0.394, 0.1652, 0.7049], ["O", 0.6242, 0.5722, 0.6025], ["Hf", 0.6545, 0.2137, 0.7678], ["O", 0.225, 0.9246, 0.8537], ["O", 0.8213, 0.7648, 0.889], ["O", 0.8238, 0.1356, 0.6472], ["O", 0.8912, 0.5496, 0.7166], ["Al", 0.2402, 0.974, 0.7492], ["O", 0.6381, 0.9618, 0.6577], ["Hf", 0.7282, 0.5191, 0.7302], ["O", 0.437, 0.5189, 0.5346], ["Hf", 0.1428, 0.2873, 0.8712], ["O", 0.1907, 0.9086, 0.7039], ["O", 0.2453, 0.7447, 0.6618], ["O", 0.1736, 0.5905, 0.5742], ["Hf", 0.897, 0.1632, 0.8906], ["O", 0.5946, 0.1026, 0.9822], ["O", 0.9114, 0.2256, 0.8297], ["Hf", 0.4026, 0.3475, 0.5517], ["O", 0.1358, 0.6779, 0.8913], ["O", 0.3715, 0.0312, 0.7421], ["Al", 0.6181, 0.633, 0.6553], ["Al", 0.1677, 0.2016, 0.642], ["O", 0.6547, 0.1417, 0.599], ["O", 0.3294, 0.5746, 0.8952], ["O", 0.3408, 0.9255, 0.6254], ["O", 0.0952, 0.917, 0.6221], ["Hf", 0.6577, 0.1249, 0.6677], ["O", 0.762, 0.7324, 0.5357], ["O", 0.1337, 0.451, 0.8749], ["O", 0.3186, 0.743, 0.8438], ["Hf", 0.9137, 0.2018, 0.6972], ["Hf", 0.3652, 0.8764, 0.5612], ["O", 0.9625, 0.5198, 0.5423], ["Al", 0.6289, 0.5789, 0.9253], ["O", 0.815, 0.0277, 0.8679], ["Hf", 0.8408, 0.9134, 0.9192], ["O", 0.2806, 0.2482, 0.5227], ["O", 0.5048, 0.9939, 0.5871], ["O", 0.7874, 0.6173, 0.78], ["O", 0.2652, 0.8545, 0.7781], ["O", 0.6863, 0.5058, 0.6689], ["O", 0.4883, 0.1298, 0.6526], ["O", 0.7583, 0.3724, 0.7576], ["O", 0.0925, 0.1736, 0.9813], ["O", 0.5451, 0.4678, 0.9103], ["O", 0.6579, 0.8957, 0.8942], ["O", 0.448, 0.6, 0.8065], ["O", 0.9246, 0.3508, 0.6802], ["Hf", 0.4922, 0.6692, 0.7419], ["O", 0.8654, 0.8796, 0.6225], ["Hf", 0.5664, 0.9761, 0.9367], ["Al", 0.0334, 0.6025, 0.5793], ["Hf", 0.852, 0.37, 0.8099], ["O", 0.3328, 0.6734, 0.7345], ["O", 0.3902, 0.8978, 0.497], ["Al", 0.6555, 0.4246, 0.6212], ["Al", 0.8792, 0.4059, 0.5527], ["O", 0.7434, 0.8458, 0.8166], ["O", 0.5063, 0.2775, 0.7671], ["Hf", 0.9551, 0.002, 0.64], ["O", 0.4601, 0.0622, 0.9066], ["Al", 0.6953, 0.7849, 0.864], ["O", 0.7589, 0.1725, 0.7207], ["Al", 0.4208, 0.1943, 0.9045], ["Hf", 0.882, 0.4129, 0.9215], ["O", 0.4184, 0.3636, 0.4865], ["O", 0.1259, 0.4079, 0.7263], ["O", 0.7755, 0.2628, 0.9084], ["Hf", 0.1503, 0.7651, 0.8338], ["Al", 0.3887, 0.0719, 0.6118], ["O", 0.0701, 0.1177, 0.8627], ["Al", 0.7328, 0.7564, 0.7679], ["O", 0.4056, 0.2169, 0.5913], ["Hf", 0.4626, 0.4224, 0.7904], ["O", 0.0961, 0.1071, 0.5181], ["O", 0.4808, 0.8681, 0.9631], ["O", 0.9624, 0.549, 0.9194], ["O", 0.8848, 0.01, 0.7861], ["O", 0.3163, 0.0383, 0.5608], ["Al", 0.2218, 0.8849, 0.6503], ["O", 0.5594, 0.0848, 0.5088], ["O", 0.7015, 0.94, 0.5676], ["O", 0.7423, 0.494, 0.9435], ["Al", 0.025, 0.1688, 0.5612], ["Hf", 0.1955, 0.7448, 0.7279], ["O", 0.2558, 0.2443, 0.7278], ["Al", 0.0814, 0.5263, 0.832], ["O", 0.8927, 0.3676, 0.9829], ["O", 0.5998, 0.6595, 0.9665], ["O", 0.9786, 0.91, 0.5338], ["Al", 0.3117, 0.5853, 0.5586], ["O", 0.2907, 0.258, 0.8923], ["Hf", 0.5302, 0.9703, 0.7607], ["Hf", 0.801, 0.2075, 0.5882], ["Hf", 0.647, 0.3499, 0.8739], ["Al", 0.5862, 0.6049, 0.8249], ["Hf", 0.0178, 0.4826, 0.6879], ["Al", 0.2262, 0.1331, 0.5446], ["O", 0.9202, 0.0013, 0.7011], ["O", 0.951, 0.2879, 0.5653], ["O", 0.5029, 0.2793, 0.8727], ["Hf", 0.1133, 0.9786, 0.895], ["Hf", 0.0179, 0.1129, 0.7994], ["O", 0.3638, 0.436, 0.8414], ["O", 0.9569, 0.0303, 0.9243], ["O", 0.6704, 0.6925, 0.7127], ["O", 0.5687, 0.5185, 0.7495], ["Al", 0.3293, 0.5955, 0.8393], ["O", 0.5591, 0.1113, 0.7242], ["O", 0.9265, 0.0846, 0.5832], ["O", 0.0295, 0.8515, 0.8698], ["O", 0.8518, 0.3854, 0.4985], ["O", 0.6351, 0.772, 0.6406], ["O", 0.1986, 0.9924, 0.9443], ["O", 0.1755, 0.3456, 0.6464], ["O", 0.515, 0.8384, 0.7231], ["O", 0.3924, 0.6377, 0.6005], ["O", 0.0445, 0.1469, 0.662], ["O", 0.2077, 0.8424, 0.5542], ["O", 0.0782, 0.6275, 0.7182], ["Al", 0.342, 0.8741, 0.8261], ["O", 0.6342, 0.2923, 0.6533], ["O", 0.7727, 0.3806, 0.5893], ["O", 0.4406, 0.278, 0.9497], ["Al", 0.1875, 0.4706, 0.6151], ["O", 0.5307, 0.3794, 0.5943], ["O", 0.2875, 0.435, 0.5771], ["Al", 0.6138, 0.058, 0.5567], ["O", 0.0434, 0.5193, 0.6264], ["O", 0.1966, 0.5974, 0.8148], ["O", 0.7039, 0.2674, 0.8242], ["O", 0.9974, 0.2938, 0.9054], ["Al", 0.1373, 0.2869, 0.7555], ["O", 0.4136, 0.3182, 0.6753], ["O", 0.3493, 0.7058, 0.5284], ["O", 0.2672, 0.5278, 0.6581], ["O", 0.9945, 0.6481, 0.8328], ["O", 0.9889, 0.7365, 0.5774], ["Al", 0.0781, 0.8486, 0.5713], ["O", 0.7113, 0.8984, 0.7362], ["O", 0.742, 0.9632, 0.9622], ["O", 0.8086, 0.4363, 0.8628], ["O", 0.6042, 0.4626, 0.8284], ["O", 0.8752, 0.7874, 0.7491], ["O", 0.3505, 0.4545, 0.7493], ["Al", 0.7644, 0.9886, 0.8189], ["O", 0.2601, 0.4553, 0.9495], ["O", 0.1428, 0.0504, 0.774]]}, "definitions": "The barrier for holes is the channel's valence edge less the insulator's, and that for electrons is the insulator's conduction edge less the channel's. By our own rule, the glass's valence edge passes over one filled level for every 20 anions, which in oxides usually puts it 0.2 to 0.7 eV under the highest, and with nitrogen can put it further. Its conduction edge passes over up to as many empty levels that are spread over fewer than ten atoms.", "run_times": ["r²SCAN and HSE06 on the channel's crystal in our DFT code (8 atoms): 64 s on 16 vCPUs (AMD EPYC).", "melt, quench and vibrations of the glass with PET-MAD, 6 runs (110 atoms): 1,183 to 3,055 s each on 4 vCPUs (AMD EPYC, Intel Xeon).", "r²SCAN relaxation of the glass in our DFT code, 6 runs (110 atoms): 103 to 421 s each on 16 vCPUs (AMD EPYC, Intel Xeon).", "levels of the glass in our DFT code, once with HSE06 and twice with dielectric-dependent PBE0, 6 runs (110 atoms): 289 to 497 s each on 16 vCPUs (AMD EPYC).", "melt and quench of the insulator on the channel with PET-MAD, 10 runs (265 atoms): 516 to 1,347 s each on 16 vCPUs (AMD EPYC, Intel Xeon).", "r²SCAN relaxation of the stack in our DFT code, 10 runs (265 atoms): 370 to 1,816 s each on 16 vCPUs (AMD EPYC, Intel Xeon)."]}